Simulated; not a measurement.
{"formula": "Hg3TeS2", "space_group": "Cc", "property": "band gap", "method": {"name": "HSE06, without phonons or spin–orbit coupling, but for the values that name the coupling", "program": "dft"}, "notes": ["The change that spin–orbit coupling makes to the gap is from HSE06 made self-consistent with it.", "In our tests on 16 gaps under 4 eV, HSE06 with the coupling was 0.2 eV narrower than measured on average, and it can be 1 eV narrower in an ionic crystal."], "caution": "Some of these results are doubtful; see the notes after them.", "values": {"band_gap_eV": 0.12, "gap_type": "direct", "valence_top_at": "Γ", "conduction_bottom_at": "Γ", "least_direct_gap_eV": 0.12, "band_gap_with_spin_orbit_eV": 0.0}, "structure": {"cell": {"a": 7.459, "b": 12.968, "c": 7.46, "beta": 109.43}, "sites": [["Hg", "4a", 0, 0.0798, 0], ["Hg", "4a", 0.0254, 0.2373, 0.5075], ["Hg", "4a", 0.0299, 0.3971, 0.0336], ["Te", "4a", 0.3967, 0.0842, 0.1377], ["S", "4a", 0.3907, 0.2595, 0.6401], ["S", "4a", 0.392, 0.4174, 0.1359]], "relaxed_in": "r²SCAN+rVV10", "starting_structure": "a calculated one from the Alexandria database"}, "ground_state": {"method": "r²SCAN+rVV10", "program": "dft", "energy_above_hull_meV_per_atom": 43, "band_gap_eV": 0.0, "band_gap_with_spin_orbit_eV": 0.0, "magnetic_order": "none"}, "notes_on_the_results": {"notes": ["With the coupling, any gap is under 0.05 eV.", "The remaining notes are on the crystal's structure and ground state.", "The ground state's bands, in r²SCAN+rVV10, touch or overlap only slightly, and that functional can close a real gap."], "on_the_method": {"known_error": "In our tests on 27 semiconductors to which it gave under 1 eV, HSE06 missed the measured gap by 0.2 eV on average."}}, "run_times": {"this_property": ["HSE06 single point with band energies, 2 runs (12 atoms, 60 k-points): 50 s (bands at 1 k-point) and 53 s (bands at 5 k-points) on 32 vCPUs (AMD EPYC).", "HSE06 single point with band energies, 7 runs (12 atoms): from 33 s to 99 s (both of those: 18 k-points, bands at 5 k-points) on 16 vCPUs, summing to 5.2 min.", "HSE06+SOC single point with band energies (12 atoms, 3×3×3 k-mesh, bands at 1 k-point): 6.0 min on 32 vCPUs (Intel Xeon).", "Together these used 5.5 vCPU-hours."]}}